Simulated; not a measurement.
{"material": "monolayer α-In₂Se₃ (octahedral In down) on Sn(100)", "family": "contacts to monolayer semiconductors", "design": {"channel": "octa-down-In2Se3", "contact": "Sn", "face": null}, "system": "monolayer α-In₂Se₃ (octahedral In down) on Sn(100)", "channel": "α-In₂Se₃ (octahedral In down)", "contact": "Sn", "contact_structure": "white tin", "contact_face": "(100)", "method": "One unstrained sheet on a slab of the contact, relaxed in r²SCAN+rVV10 by our DFT code, with 0.1 eV of Gaussian smearing, from a structure that the learned potential PET-MAD had chosen and relaxed. The free sheet's HSE06 band edges, with spin–orbit shifts from r²SCAN in VASP, are placed by the electrostatic potential at the sheet's innermost atoms. The values are the cells' weighted mean.", "check_against_measurements": {"summary": "Against published spectra of 18 monolayers on clean conductors (such as those of Bruix et al.), hole barriers were 0.20 eV off (root mean square, and 0.64 at worst), and the change from one channel to another 0.13 eV off, while three monolayer transistors' electron barriers (Xing et al. and Liu et al.) were 0.16 to 0.63 eV under the calculated ones. The change from one contact to another is much less sure: in those spectra it was 0.23 eV off, no better than predicting no change (0.20), and in devices, mostly of thicker flakes that were calculated as one sheet, it was 0.34 eV off against 0.42, a gain that rests on one laboratory's series, with only 5 of 14 large calculated changes measured at half their size or more. One more measured contact gave no result, as its relaxation didn't settle. A later comparison, with one spectrum each of MoSSe, WSSe, PtTe₂, phosphorene, arsenene and PbI₂ (such as that of Sakano et al.), was worse: their hole barriers were 0.38 eV off (0.73 for phosphorene), and a change of channel 0.41 eV, against 0.73 for predicting none. Beyond those, only the dichalcogenides of Mo and W, PtSe₂, InSe and GaSe were compared. The other properties, the metallic compounds and most of the other contacts weren't.", "properties": {"electron barrier": {"bar": "missed, with an error of 0.23 eV in a change of contact in spectra, against 0.20 for predicting no change, though it met the bar in devices and, over all the spectra, for a change of channel", "least_change_taken_as_resolved": "0.45 eV"}, "hole barrier": {"bar": "missed, with an error of 0.23 eV in a change of contact in spectra, against 0.20 for predicting no change, though it met the bar in devices and, over all the spectra, for a change of channel", "least_change_taken_as_resolved": "0.45 eV"}}, "failed": {"a barrier's change between two contacts, against spectra": "an error in a change of 0.23 eV, against a bar of 0.40 and 0.20 for predicting no change, though it beat that against devices"}}, "limits": "This is an ideal, clean and static contact to an undoped sheet, unlike a metal that is evaporated straight onto one. The free sheet's edges are moved rigidly, which leaves out the contact's screening of the gap and the mixing of their states. Barriers read from transistors can be far lower. Only pure Fe, Co and Ni have spin, and no charge density wave is looked for, though a contact's free top layer can relax into one. The sheet can shift one thin slab's work function by up to about 0.3 eV.", "notes": ["its edges are moved with the potential at its middle, so once carriers enter a band that lies on one side, the barriers can be off by about 0.3 eV"], "caution": "Some of these results are doubtful; see the notes after them.", "definitions": "The electron barrier is the sheet's conduction edge less the Fermi level, and the hole barrier the Fermi level less its valence edge. The spacing is between the two facing planes of atoms. The work of separation parts the two without letting either relax.", "free_sheet": {"structure": "α", "lattice_A": [4.028, 4.028], "ionisation_energy_eV": 6.893, "electron_affinity_eV": 5.355}, "values": {"electron_barrier_eV": -0.45, "hole_barrier_eV": 1.988, "work_function_of_slab_underside_eV": 4.182, "vacuum_level_change_on_adding_sheet_eV": -0.348, "rigid_work_of_separation_J_per_m2": 0.461, "spacing_between_outer_planes_A": 3.091}, "cells": [{"contact_thickness": "4 planes", "contact_strains": [0.0187, -0.0076], "area_A2": 224.8, "weight": 0.5, "values": {"electron_barrier_eV": -0.456, "hole_barrier_eV": 1.994, "work_function_of_slab_underside_eV": 4.198, "vacuum_level_change_on_adding_sheet_eV": -0.382, "rigid_work_of_separation_J_per_m2": 0.433, "spacing_between_outer_planes_A": 3.186}, "largest_force_eV_per_A": 0.039, "structure_from_learned_potential": {"cell_A": [[-12.083, 6.976, 0.0], [-14.097, -10.465, 0.0], [0.0, 0.0, 32.499]], "symbols": ["Se", "In", "Se", "In", "Se", "Se", "In", "Se", "In", "Se", "Se", "In", "Se", "In", "Se", "Se", "In", "Se", "In", "Se", "Se", "In", "Se", "In", "Se", "Se", "In", "Se", "In", "Se", "Se", "In", "Se", "In", "Se", "Se", "In", "Se", "In", "Se", "Se", "In", "Se", "In", "Se", "Se", "In", "Se", "In", "Se", "Se", "In", "Se", "In", "Se", "Se", "In", "Se", "In", "Se", "Se", "In", "Se", "In", "Se", "Se", "In", "Se", "In", "Se", "Se", "In", "Se", "In", "Se", "Se", "In", "Se", "In", "Se", "Sn", "Sn", "Sn", "Sn", "Sn", "Sn", "Sn", "Sn", "Sn", "Sn", "Sn", "Sn", "Sn", "Sn", "Sn", "Sn", "Sn", "Sn", "Sn", "Sn", "Sn", "Sn", "Sn", "Sn", "Sn", "Sn", "Sn", "Sn", "Sn", "Sn", "Sn", "Sn", "Sn", "Sn", "Sn", "Sn", "Sn", "Sn", "Sn", "Sn", "Sn", "Sn", "Sn", "Sn", "Sn", "Sn", "Sn", "Sn", "Sn", "Sn", "Sn", "Sn", "Sn", "Sn", "Sn", "Sn", "Sn", "Sn", "Sn", "Sn", "Sn", "Sn", "Sn", "Sn", "Sn", "Sn", "Sn", "Sn", "Sn", "Sn", "Sn", "Sn", "Sn", "Sn", "Sn", "Sn", "Sn", "Sn", "Sn", "Sn", "Sn", "Sn", "Sn", "Sn", "Sn", "Sn", "Sn", "Sn", "Sn", "Sn", "Sn", "Sn", "Sn", "Sn", "Sn", "Sn"], "positions_A": [[-34.965, -3.212, 25.496], [-34.962, -0.885, 24.273], [-34.974, -0.889, 21.736], [-32.936, -2.03, 20.092], [-34.991, -3.176, 18.752], [-28.916, -6.7, 25.499], [-28.917, -4.374, 24.274], [-28.922, -4.371, 21.738], [-26.897, -5.516, 20.087], [-28.949, -6.664, 18.748], [-30.932, -3.212, 25.496], [-30.929, -0.886, 24.273], [-30.933, -0.88, 21.736], [-28.924, -2.066, 20.104], [-30.943, -3.207, 18.718], [-32.944, 0.273, 25.497], [-32.943, 2.601, 24.276], [-32.954, 2.609, 21.741], [-30.951, 1.442, 20.115], [-32.948, 0.28, 18.719], [-24.892, -6.7, 25.496], [-24.888, -4.375, 24.273], [-24.892, -4.368, 21.736], [-22.884, -5.558, 20.119], [-24.905, -6.685, 18.705], [-26.901, -3.212, 25.497], [-26.9, -0.89, 24.265], [-26.916, -0.877, 21.73], [-24.915, -2.044, 20.112], [-26.902, -3.211, 18.701], [-28.911, 0.276, 25.489], [-28.917, 2.597, 24.249], [-28.911, 2.598, 21.713], [-26.872, 1.459, 20.087], [-28.904, 0.259, 18.745], [-22.874, -3.211, 25.495], [-22.875, -0.892, 24.251], [-22.872, -0.89, 21.714], [-20.839, -2.037, 20.102], [-22.868, -3.238, 18.748], [-24.883, 0.272, 25.484], [-24.893, 2.596, 24.253], [-24.868, 2.595, 21.718], [-22.856, 1.438, 20.06], [-24.888, 0.247, 18.707], [-26.904, 3.759, 25.48], [-26.906, 6.09, 24.263], [-26.899, 6.084, 21.727], [-24.892, 4.924, 20.082], [-26.895, 3.762, 18.695], [-18.838, -3.218, 25.49], [-18.848, -0.889, 24.266], [-18.824, -0.892, 21.73], [-16.815, -2.048, 20.064], [-18.852, -3.236, 18.723], [-20.864, 0.272, 25.485], [-20.864, 2.601, 24.262], [-20.859, 2.597, 21.727], [-18.854, 1.426, 20.092], [-20.855, 0.261, 18.701], [-22.879, 3.763, 25.482], [-22.879, 6.09, 24.261], [-22.89, 6.105, 21.724], [-20.896, 4.913, 20.099], [-22.885, 3.772, 18.698], [-16.833, 0.275, 25.494], [-16.834, 2.602, 24.272], [-16.846, 2.615, 21.737], [-14.858, 1.428, 20.103], [-16.846, 0.288, 18.701], [-18.85, 3.765, 25.492], [-18.852, 6.093, 24.272], [-18.881, 6.115, 21.735], [-16.872, 4.953, 20.13], [-18.858, 3.789, 18.741], [-12.806, 0.276, 25.488], [-12.809, 2.603, 24.266], [-12.838, 2.625, 21.729], [-10.841, 1.468, 20.108], [-12.83, 0.308, 18.721], [0.536, -0.041, 15.609], [-2.7, 0.248, 15.555], [-5.932, 0.543, 15.592], [-6.556, -5.284, 15.535], [-9.047, 0.82, 15.801], [-9.754, -4.978, 15.587], [-12.191, 1.098, 15.652], [-12.931, -4.683, 15.564], [-15.404, 1.397, 15.529], [-16.162, -4.39, 15.548], [-19.369, -4.091, 15.651], [-22.495, -3.801, 15.826], [-12.76, -1.774, 15.551], [-15.938, -1.476, 15.595], [-19.126, -1.175, 15.565], [-19.758, -7.004, 15.611], [-22.364, -0.876, 15.542], [-8.888, 3.759, 15.56], [-13.498, -7.556, 15.65], [-12.121, 4.048, 15.604], [-16.644, -7.275, 15.802], [-15.281, 4.324, 15.798], [-6.34, -2.369, 15.676], [-9.533, -2.065, 15.543], [-15.355, -7.412, 12.831], [-18.543, -7.122, 12.831], [-7.635, 3.634, 12.831], [-8.306, -2.18, 12.831], [-10.823, 3.924, 12.831], [-11.495, -1.889, 12.831], [-14.012, 4.215, 12.831], [-14.683, -1.599, 12.831], [-5.117, -2.471, 12.831], [-17.872, -1.308, 12.831], [-21.061, -1.017, 12.831], [-12.166, -7.703, 12.831], [-13.551, 1.235, 12.83], [-16.739, 1.526, 12.83], [-7.844, -5.16, 12.83], [-20.599, -3.997, 12.83], [-11.033, -4.869, 12.83], [-23.788, -3.707, 12.83], [-14.222, -4.579, 12.83], [-0.796, 0.072, 12.83], [-17.411, -4.288, 12.83], [-3.984, 0.363, 12.83], [-7.173, 0.654, 12.83], [-10.362, 0.944, 12.83], [-16.612, -4.36, 9.887], [-19.8, -4.069, 9.887], [-22.989, -3.779, 9.887], [-9.563, 0.872, 9.887], [-26.178, -3.488, 9.887], [-12.752, 1.163, 9.887], [-3.186, 0.291, 9.887], [-15.94, 1.454, 9.887], [-6.374, 0.582, 9.887], [-19.129, 1.744, 9.887], [-10.234, -4.942, 9.887], [-13.423, -4.651, 9.887], [-14.808, 4.287, 9.886], [-5.913, -2.399, 9.886], [-9.102, -2.108, 9.886], [-21.856, -0.945, 9.886], [-12.29, -1.817, 9.886], [-12.962, -7.631, 9.886], [-15.479, -1.526, 9.886], [-16.15, -7.34, 9.886], [-18.668, -1.236, 9.886], [-19.339, -7.05, 9.886], [-8.43, 3.706, 9.886], [-11.619, 3.996, 9.886], [-17.869, -1.308, 7.001], [-21.058, -1.017, 7.001], [-12.163, -7.703, 7.001], [-10.82, 3.924, 7.001], [-15.352, -7.412, 7.001], [-14.009, 4.215, 7.001], [-18.54, -7.122, 7.001], [-5.114, -2.471, 7.001], [-7.632, 3.634, 7.001], [-8.303, -2.18, 7.001], [-11.492, -1.889, 7.001], [-14.68, -1.599, 7.001], [-3.982, 0.363, 7.0], [-7.17, 0.654, 7.0], [-10.359, 0.944, 7.0], [-11.03, -4.869, 7.0], [-13.548, 1.235, 7.0], [-14.219, -4.579, 7.0], [-16.736, 1.526, 7.0], [-17.408, -4.288, 7.0], [-7.842, -5.16, 7.0], [-20.596, -3.997, 7.0], [-23.785, -3.707, 7.0], [-0.793, 0.072, 7.0]]}, "structure_after_dft": {"cell_A": [[-12.083, 6.976, 0.0], [-14.097, -10.465, 0.0], [0.0, 0.0, 32.499]], "symbols": ["Se", "In", "Se", "In", "Se", "Se", "In", "Se", "In", "Se", "Se", "In", "Se", "In", "Se", "Se", "In", "Se", "In", "Se", "Se", "In", "Se", "In", "Se", "Se", "In", "Se", "In", "Se", "Se", "In", "Se", "In", "Se", "Se", "In", "Se", "In", "Se", "Se", "In", "Se", "In", "Se", "Se", "In", "Se", "In", "Se", "Se", "In", "Se", "In", "Se", "Se", "In", "Se", "In", "Se", "Se", "In", "Se", "In", "Se", "Se", "In", "Se", "In", "Se", "Se", "In", "Se", "In", "Se", "Se", "In", "Se", "In", "Se", "Sn", "Sn", "Sn", "Sn", "Sn", "Sn", "Sn", "Sn", "Sn", "Sn", "Sn", "Sn", "Sn", "Sn", "Sn", "Sn", "Sn", "Sn", "Sn", "Sn", "Sn", "Sn", "Sn", "Sn", "Sn", "Sn", "Sn", "Sn", "Sn", "Sn", "Sn", "Sn", "Sn", "Sn", "Sn", "Sn", "Sn", "Sn", "Sn", "Sn", "Sn", "Sn", "Sn", "Sn", "Sn", "Sn", "Sn", "Sn", "Sn", "Sn", "Sn", "Sn", "Sn", "Sn", "Sn", "Sn", "Sn", "Sn", "Sn", "Sn", "Sn", "Sn", "Sn", "Sn", "Sn", "Sn", "Sn", "Sn", "Sn", "Sn", "Sn", "Sn", "Sn", "Sn", "Sn", "Sn", "Sn", "Sn", "Sn", "Sn", "Sn", "Sn", "Sn", "Sn", "Sn", "Sn", "Sn", "Sn", "Sn", "Sn", "Sn", "Sn", "Sn", "Sn", "Sn", "Sn"], "positions_A": [[-34.957, -3.221, 25.528], [-34.958, -0.9, 24.299], [-34.975, -0.867, 21.763], [-32.948, -2.028, 20.13], [-34.971, -3.204, 18.775], [-28.915, -6.715, 25.524], [-28.918, -4.391, 24.301], [-28.924, -4.369, 21.763], [-26.908, -5.518, 20.102], [-28.937, -6.691, 18.758], [-30.928, -3.227, 25.531], [-30.933, -0.904, 24.304], [-30.944, -0.866, 21.768], [-28.932, -2.046, 20.13], [-30.944, -3.207, 18.755], [-32.948, 0.271, 25.518], [-32.944, 2.594, 24.293], [-32.968, 2.622, 21.759], [-30.956, 1.461, 20.132], [-32.955, 0.287, 18.745], [-24.888, -6.703, 25.516], [-24.889, -4.384, 24.285], [-24.902, -4.357, 21.748], [-22.893, -5.528, 20.11], [-24.906, -6.697, 18.74], [-26.902, -3.222, 25.512], [-26.906, -0.896, 24.294], [-26.924, -0.872, 21.759], [-24.915, -2.032, 20.117], [-26.916, -3.199, 18.739], [-28.918, 0.267, 25.517], [-28.916, 2.594, 24.295], [-28.923, 2.602, 21.761], [-26.896, 1.459, 20.116], [-28.926, 0.28, 18.76], [-22.88, -3.218, 25.509], [-22.876, -0.889, 24.293], [-22.887, -0.889, 21.756], [-20.859, -2.028, 20.118], [-22.88, -3.2, 18.745], [-24.895, 0.267, 25.519], [-24.893, 2.597, 24.306], [-24.887, 2.595, 21.772], [-22.86, 1.439, 20.122], [-24.887, 0.282, 18.752], [-26.907, 3.758, 25.53], [-26.905, 6.082, 24.309], [-26.896, 6.09, 21.776], [-24.887, 4.916, 20.128], [-26.896, 3.77, 18.741], [-18.849, -3.222, 25.52], [-18.854, -0.891, 24.309], [-18.84, -0.896, 21.776], [-16.813, -2.046, 20.124], [-18.848, -3.199, 18.751], [-20.87, 0.267, 25.534], [-20.871, 2.593, 24.315], [-20.856, 2.599, 21.779], [-18.838, 1.422, 20.138], [-20.849, 0.285, 18.75], [-22.884, 3.761, 25.535], [-22.874, 6.082, 24.307], [-22.885, 6.102, 21.771], [-20.88, 4.917, 20.14], [-22.878, 3.76, 18.756], [-16.836, 0.267, 25.531], [-16.838, 2.59, 24.308], [-16.833, 2.613, 21.772], [-14.833, 1.432, 20.128], [-16.832, 0.276, 18.752], [-18.853, 3.749, 25.535], [-18.844, 6.073, 24.308], [-18.866, 6.106, 21.771], [-16.85, 4.943, 20.138], [-18.852, 3.766, 18.774], [-12.806, 0.272, 25.525], [-12.802, 2.592, 24.296], [-12.825, 2.625, 21.759], [-10.811, 1.459, 20.135], [-12.807, 0.28, 18.768], [0.665, -0.069, 15.541], [-2.607, 0.223, 15.524], [-5.819, 0.525, 15.566], [-6.407, -5.302, 15.516], [-8.945, 0.822, 15.66], [-9.616, -5.001, 15.534], [-12.069, 1.095, 15.58], [-12.826, -4.711, 15.534], [-15.286, 1.379, 15.523], [-16.064, -4.412, 15.552], [-19.222, -4.113, 15.629], [-22.337, -3.825, 15.667], [-12.898, -1.756, 15.52], [-16.098, -1.462, 15.539], [-19.297, -1.159, 15.532], [-19.887, -6.999, 15.586], [-22.509, -0.864, 15.518], [-8.99, 3.77, 15.527], [-13.663, -7.562, 15.561], [-12.273, 4.061, 15.533], [-16.785, -7.284, 15.684], [-15.467, 4.344, 15.642], [-6.517, -2.35, 15.629], [-9.665, -2.05, 15.541], [-15.355, -7.412, 12.829], [-18.543, -7.122, 12.829], [-7.635, 3.634, 12.829], [-8.306, -2.18, 12.829], [-10.823, 3.924, 12.829], [-11.495, -1.889, 12.829], [-14.012, 4.215, 12.829], [-14.683, -1.599, 12.829], [-5.117, -2.471, 12.829], [-17.872, -1.308, 12.829], [-21.061, -1.017, 12.829], [-12.166, -7.703, 12.829], [-13.551, 1.235, 12.828], [-16.739, 1.526, 12.828], [-7.844, -5.16, 12.828], [-20.599, -3.997, 12.828], [-11.033, -4.869, 12.828], [-23.788, -3.707, 12.828], [-14.222, -4.579, 12.828], [-0.796, 0.072, 12.828], [-17.411, -4.288, 12.828], [-3.984, 0.363, 12.828], [-7.173, 0.654, 12.828], [-10.362, 0.944, 12.828], [-16.612, -4.36, 9.86], [-19.8, -4.069, 9.86], [-22.989, -3.779, 9.86], [-9.563, 0.872, 9.86], [-26.178, -3.488, 9.86], [-12.752, 1.163, 9.86], [-3.186, 0.291, 9.86], [-15.94, 1.454, 9.86], [-6.374, 0.582, 9.86], [-19.129, 1.744, 9.86], [-10.234, -4.942, 9.86], [-13.423, -4.651, 9.86], [-14.808, 4.287, 9.859], [-5.913, -2.399, 9.859], [-9.102, -2.108, 9.859], [-21.856, -0.945, 9.859], [-12.29, -1.817, 9.859], [-12.962, -7.631, 9.859], [-15.479, -1.526, 9.859], [-16.15, -7.34, 9.859], [-18.668, -1.236, 9.859], [-19.339, -7.05, 9.859], [-8.43, 3.706, 9.859], [-11.619, 3.996, 9.859], [-17.869, -1.308, 6.972], [-21.058, -1.017, 6.972], [-12.163, -7.703, 6.972], [-10.82, 3.924, 6.972], [-15.352, -7.412, 6.972], [-14.009, 4.215, 6.972], [-18.54, -7.122, 6.972], [-5.114, -2.471, 6.972], [-7.632, 3.634, 6.972], [-8.303, -2.18, 6.972], [-11.492, -1.889, 6.972], [-14.68, -1.599, 6.972], [-3.982, 0.363, 6.972], [-7.17, 0.654, 6.972], [-10.359, 0.944, 6.972], [-11.03, -4.869, 6.972], [-13.548, 1.235, 6.972], [-14.219, -4.579, 6.972], [-16.736, 1.526, 6.972], [-17.408, -4.288, 6.972], [-7.842, -5.16, 6.972], [-20.596, -3.997, 6.972], [-23.785, -3.707, 6.972], [-0.793, 0.072, 6.972]]}}, {"contact_thickness": "5 planes", "contact_strains": [0.0187, -0.0076], "area_A2": 224.8, "weight": 0.5, "values": {"electron_barrier_eV": -0.444, "hole_barrier_eV": 1.982, "work_function_of_slab_underside_eV": 4.165, "vacuum_level_change_on_adding_sheet_eV": -0.314, "rigid_work_of_separation_J_per_m2": 0.489, "spacing_between_outer_planes_A": 2.996}, "largest_force_eV_per_A": 0.042, "structure_from_learned_potential": {"cell_A": [[-12.083, 6.976, 0.0], [-14.097, -10.465, 0.0], [0.0, 0.0, 35.425]], "symbols": ["Se", "In", "Se", "In", "Se", "Se", "In", "Se", "In", "Se", "Se", "In", "Se", "In", "Se", "Se", "In", "Se", "In", "Se", "Se", "In", "Se", "In", "Se", "Se", "In", "Se", "In", "Se", "Se", "In", "Se", "In", "Se", "Se", "In", "Se", "In", "Se", "Se", "In", "Se", "In", "Se", "Se", "In", "Se", "In", "Se", "Se", "In", "Se", "In", "Se", "Se", "In", "Se", "In", "Se", "Se", "In", "Se", "In", "Se", "Se", "In", "Se", "In", "Se", "Se", "In", "Se", "In", "Se", "Se", "In", "Se", "In", "Se", "Sn", "Sn", "Sn", "Sn", "Sn", "Sn", "Sn", "Sn", "Sn", "Sn", "Sn", "Sn", "Sn", "Sn", "Sn", "Sn", "Sn", "Sn", "Sn", "Sn", "Sn", "Sn", "Sn", "Sn", "Sn", "Sn", "Sn", "Sn", "Sn", "Sn", "Sn", "Sn", "Sn", "Sn", "Sn", "Sn", "Sn", "Sn", "Sn", "Sn", "Sn", "Sn", "Sn", "Sn", "Sn", "Sn", "Sn", "Sn", "Sn", "Sn", "Sn", "Sn", "Sn", "Sn", "Sn", "Sn", "Sn", "Sn", "Sn", "Sn", "Sn", "Sn", "Sn", "Sn", "Sn", "Sn", "Sn", "Sn", "Sn", "Sn", "Sn", "Sn", "Sn", "Sn", "Sn", "Sn", "Sn", "Sn", "Sn", "Sn", "Sn", "Sn", "Sn", "Sn", "Sn", "Sn", "Sn", "Sn", "Sn", "Sn", "Sn", "Sn", "Sn", "Sn", "Sn", "Sn", "Sn", "Sn", "Sn", "Sn", "Sn", "Sn", "Sn", "Sn", "Sn", "Sn", "Sn", "Sn", "Sn", "Sn", "Sn", "Sn", "Sn", "Sn", "Sn", "Sn", "Sn", "Sn", "Sn", "Sn"], "positions_A": [[-34.96, -3.212, 28.422], [-34.956, -0.885, 27.199], [-34.971, -0.89, 24.662], [-32.932, -2.03, 23.019], [-34.988, -3.178, 21.68], [-28.911, -6.7, 28.425], [-28.913, -4.374, 27.202], [-28.917, -4.37, 24.664], [-26.893, -5.516, 23.016], [-28.944, -6.664, 21.674], [-30.927, -3.213, 28.424], [-30.925, -0.887, 27.2], [-30.929, -0.879, 24.662], [-28.919, -2.064, 23.031], [-30.937, -3.208, 21.645], [-32.939, 0.272, 28.425], [-32.938, 2.6, 27.204], [-32.952, 2.61, 24.668], [-30.948, 1.445, 23.043], [-32.944, 0.28, 21.646], [-24.886, -6.701, 28.422], [-24.884, -4.375, 27.2], [-24.888, -4.367, 24.662], [-22.882, -5.558, 23.045], [-24.902, -6.687, 21.631], [-26.896, -3.212, 28.423], [-26.895, -0.89, 27.192], [-26.911, -0.877, 24.656], [-24.91, -2.043, 23.038], [-26.896, -3.211, 21.628], [-28.907, 0.275, 28.416], [-28.912, 2.597, 27.176], [-28.907, 2.599, 24.641], [-26.868, 1.46, 23.016], [-28.9, 0.261, 21.673], [-22.87, -3.211, 28.422], [-22.871, -0.892, 27.178], [-22.868, -0.889, 24.642], [-20.836, -2.037, 23.028], [-22.865, -3.238, 21.674], [-24.879, 0.271, 28.412], [-24.888, 2.596, 27.182], [-24.863, 2.595, 24.646], [-22.852, 1.438, 22.987], [-24.885, 0.249, 21.634], [-26.899, 3.759, 28.408], [-26.902, 6.089, 27.19], [-26.895, 6.085, 24.653], [-24.889, 4.923, 23.01], [-26.892, 3.762, 21.621], [-18.834, -3.218, 28.418], [-18.843, -0.889, 27.192], [-18.821, -0.892, 24.657], [-16.812, -2.047, 22.992], [-18.848, -3.233, 21.65], [-20.86, 0.272, 28.412], [-20.859, 2.6, 27.19], [-20.854, 2.596, 24.654], [-18.85, 1.425, 23.018], [-20.852, 0.261, 21.626], [-22.874, 3.763, 28.41], [-22.874, 6.089, 27.188], [-22.885, 6.103, 24.651], [-20.891, 4.91, 23.026], [-22.882, 3.771, 21.624], [-16.828, 0.274, 28.421], [-16.829, 2.601, 27.2], [-16.841, 2.615, 24.664], [-14.854, 1.429, 23.029], [-16.841, 0.289, 21.625], [-18.845, 3.764, 28.419], [-18.847, 6.092, 27.199], [-18.876, 6.114, 24.662], [-16.865, 4.952, 23.057], [-18.853, 3.788, 21.669], [-12.802, 0.276, 28.415], [-12.804, 2.602, 27.193], [-12.834, 2.624, 24.656], [-10.838, 1.466, 23.034], [-12.827, 0.307, 21.647], [0.537, -0.042, 18.537], [-2.707, 0.247, 18.487], [-5.936, 0.542, 18.521], [-6.557, -5.284, 18.466], [-9.043, 0.82, 18.732], [-9.758, -4.977, 18.519], [-12.183, 1.097, 18.58], [-12.934, -4.684, 18.496], [-15.402, 1.394, 18.462], [-16.167, -4.392, 18.48], [-19.373, -4.091, 18.578], [-22.494, -3.799, 18.75], [-12.756, -1.774, 18.484], [-15.933, -1.479, 18.53], [-19.122, -1.176, 18.498], [-19.752, -7.005, 18.542], [-22.365, -0.875, 18.473], [-8.879, 3.759, 18.494], [-13.504, -7.556, 18.579], [-12.12, 4.047, 18.534], [-16.646, -7.276, 18.734], [-15.282, 4.322, 18.722], [-6.337, -2.371, 18.606], [-9.528, -2.064, 18.476], [-15.355, -7.412, 15.762], [-18.543, -7.122, 15.762], [-7.635, 3.634, 15.762], [-8.306, -2.18, 15.762], [-10.823, 3.924, 15.762], [-11.495, -1.889, 15.762], [-14.012, 4.215, 15.762], [-14.683, -1.599, 15.762], [-5.117, -2.471, 15.762], [-17.872, -1.308, 15.762], [-21.061, -1.017, 15.762], [-12.166, -7.703, 15.762], [-13.551, 1.235, 15.761], [-16.739, 1.526, 15.761], [-7.844, -5.16, 15.761], [-20.599, -3.997, 15.761], [-11.033, -4.869, 15.761], [-23.788, -3.707, 15.761], [-14.222, -4.579, 15.761], [-0.796, 0.072, 15.761], [-17.411, -4.288, 15.761], [-3.984, 0.363, 15.761], [-7.173, 0.654, 15.761], [-10.362, 0.944, 15.761], [-16.612, -4.36, 12.815], [-19.8, -4.069, 12.815], [-22.989, -3.779, 12.815], [-9.563, 0.872, 12.815], [-26.178, -3.488, 12.815], [-12.752, 1.163, 12.815], [-3.186, 0.291, 12.815], [-15.94, 1.454, 12.815], [-6.374, 0.582, 12.815], [-19.129, 1.744, 12.815], [-10.234, -4.942, 12.815], [-13.423, -4.651, 12.815], [-14.808, 4.287, 12.815], [-5.913, -2.399, 12.815], [-9.102, -2.108, 12.815], [-21.856, -0.945, 12.815], [-12.29, -1.817, 12.815], [-12.962, -7.631, 12.815], [-15.479, -1.526, 12.815], [-16.15, -7.34, 12.815], [-18.668, -1.236, 12.815], [-19.339, -7.05, 12.815], [-8.43, 3.706, 12.815], [-11.619, 3.996, 12.815], [-17.869, -1.308, 9.887], [-21.058, -1.017, 9.887], [-12.163, -7.703, 9.887], [-10.82, 3.924, 9.887], [-15.352, -7.412, 9.887], [-14.009, 4.215, 9.887], [-18.54, -7.122, 9.887], [-5.114, -2.471, 9.887], [-7.632, 3.634, 9.887], [-8.303, -2.18, 9.887], [-11.492, -1.889, 9.887], [-14.68, -1.599, 9.887], [-3.982, 0.363, 9.886], [-7.17, 0.654, 9.886], [-10.359, 0.944, 9.886], [-11.03, -4.869, 9.886], [-13.548, 1.235, 9.886], [-14.219, -4.579, 9.886], [-16.736, 1.526, 9.886], [-17.408, -4.288, 9.886], [-7.842, -5.16, 9.886], [-20.596, -3.997, 9.886], [-23.785, -3.707, 9.886], [-0.793, 0.072, 9.886], [-19.126, 1.744, 7.001], [-10.232, -4.941, 7.001], [-13.42, -4.651, 7.001], [-26.175, -3.488, 7.001], [-16.609, -4.36, 7.001], [-3.183, 0.291, 7.001], [-19.798, -4.069, 7.001], [-6.372, 0.582, 7.001], [-22.986, -3.779, 7.001], [-9.56, 0.872, 7.001], [-12.749, 1.163, 7.001], [-15.938, 1.454, 7.001], [-19.336, -7.049, 7.0], [-8.427, 3.706, 7.0], [-11.616, 3.997, 7.0], [-12.287, -1.817, 7.0], [-14.805, 4.287, 7.0], [-15.476, -1.526, 7.0], [-5.91, -2.398, 7.0], [-18.665, -1.236, 7.0], [-9.099, -2.108, 7.0], [-21.854, -0.945, 7.0], [-12.959, -7.631, 7.0], [-16.147, -7.34, 7.0]]}, "structure_after_dft": {"cell_A": [[-12.083, 6.976, 0.0], [-14.097, -10.465, 0.0], [0.0, 0.0, 35.425]], "symbols": ["Se", "In", "Se", "In", "Se", "Se", "In", "Se", "In", "Se", "Se", "In", "Se", "In", "Se", "Se", "In", "Se", "In", "Se", "Se", "In", "Se", "In", "Se", "Se", "In", "Se", "In", "Se", "Se", "In", "Se", "In", "Se", "Se", "In", "Se", "In", "Se", "Se", "In", "Se", "In", "Se", "Se", "In", "Se", "In", "Se", "Se", "In", "Se", "In", "Se", "Se", "In", "Se", "In", "Se", "Se", "In", "Se", "In", "Se", "Se", "In", "Se", "In", "Se", "Se", "In", "Se", "In", "Se", "Se", "In", "Se", "In", "Se", "Sn", "Sn", "Sn", "Sn", "Sn", "Sn", "Sn", "Sn", "Sn", "Sn", "Sn", "Sn", "Sn", "Sn", "Sn", "Sn", "Sn", "Sn", "Sn", "Sn", "Sn", "Sn", "Sn", "Sn", "Sn", "Sn", "Sn", "Sn", "Sn", "Sn", "Sn", "Sn", "Sn", "Sn", "Sn", "Sn", "Sn", "Sn", "Sn", "Sn", "Sn", "Sn", "Sn", "Sn", "Sn", "Sn", "Sn", "Sn", "Sn", "Sn", "Sn", "Sn", "Sn", "Sn", "Sn", "Sn", "Sn", "Sn", "Sn", "Sn", "Sn", "Sn", "Sn", "Sn", "Sn", "Sn", "Sn", "Sn", "Sn", "Sn", "Sn", "Sn", "Sn", "Sn", "Sn", "Sn", "Sn", "Sn", "Sn", "Sn", "Sn", "Sn", "Sn", "Sn", "Sn", "Sn", "Sn", "Sn", "Sn", "Sn", "Sn", "Sn", "Sn", "Sn", "Sn", "Sn", "Sn", "Sn", "Sn", "Sn", "Sn", "Sn", "Sn", "Sn", "Sn", "Sn", "Sn", "Sn", "Sn", "Sn", "Sn", "Sn", "Sn", "Sn", "Sn", "Sn", "Sn", "Sn", "Sn", "Sn"], "positions_A": [[-34.943, -3.197, 28.417], [-34.943, -0.883, 27.168], [-34.978, -0.872, 24.628], [-32.955, -2.027, 22.981], [-34.981, -3.212, 21.62], [-28.908, -6.697, 28.397], [-28.913, -4.37, 27.171], [-28.92, -4.367, 24.628], [-26.9, -5.528, 22.997], [-28.927, -6.684, 21.638], [-30.918, -3.207, 28.41], [-30.919, -0.889, 27.165], [-30.956, -0.865, 24.628], [-28.956, -2.04, 22.995], [-30.946, -3.206, 21.589], [-32.932, 0.29, 28.387], [-32.936, 2.614, 27.157], [-32.956, 2.626, 24.622], [-30.959, 1.459, 22.975], [-32.961, 0.28, 21.565], [-24.877, -6.685, 28.387], [-24.884, -4.36, 27.163], [-24.89, -4.375, 24.622], [-22.866, -5.537, 22.986], [-24.91, -6.701, 21.598], [-26.898, -3.198, 28.388], [-26.895, -0.869, 27.16], [-26.925, -0.893, 24.622], [-24.904, -2.042, 23.014], [-26.902, -3.209, 21.603], [-28.91, 0.292, 28.383], [-28.905, 2.618, 27.144], [-28.925, 2.594, 24.609], [-26.912, 1.442, 22.973], [-28.922, 0.267, 21.591], [-22.87, -3.197, 28.383], [-22.874, -0.864, 27.164], [-22.866, -0.9, 24.624], [-20.822, -2.021, 22.986], [-22.877, -3.205, 21.62], [-24.888, 0.294, 28.393], [-24.879, 2.629, 27.17], [-24.887, 2.557, 24.633], [-22.841, 1.434, 22.995], [-24.877, 0.256, 21.608], [-26.901, 3.782, 28.392], [-26.896, 6.109, 27.166], [-26.888, 6.068, 24.631], [-24.886, 4.876, 22.997], [-26.884, 3.751, 21.562], [-18.838, -3.204, 28.383], [-18.857, -0.871, 27.165], [-18.808, -0.89, 24.629], [-16.806, -2.059, 22.954], [-18.852, -3.204, 21.567], [-20.865, 0.285, 28.411], [-20.864, 2.618, 27.192], [-20.841, 2.592, 24.655], [-18.824, 1.434, 22.999], [-20.839, 0.285, 21.592], [-22.874, 3.787, 28.42], [-22.857, 6.108, 27.183], [-22.894, 6.082, 24.646], [-20.878, 4.914, 23.02], [-22.865, 3.751, 21.602], [-16.833, 0.281, 28.396], [-16.835, 2.608, 27.178], [-16.817, 2.615, 24.641], [-14.831, 1.411, 23.012], [-16.817, 0.294, 21.58], [-18.841, 3.766, 28.422], [-18.837, 6.089, 27.188], [-18.869, 6.115, 24.65], [-16.863, 4.957, 23.017], [-18.843, 3.782, 21.624], [-12.798, 0.294, 28.398], [-12.795, 2.614, 27.167], [-12.813, 2.606, 24.627], [-10.802, 1.43, 23.008], [-12.81, 0.274, 21.62], [0.078, 0.012, 18.633], [-3.141, 0.298, 18.573], [-6.351, 0.581, 18.574], [-7.046, -5.235, 18.567], [-9.524, 0.856, 18.635], [-10.222, -4.911, 18.577], [-12.721, 1.118, 18.65], [-13.421, -4.606, 18.58], [-15.934, 1.42, 18.598], [-16.617, -4.34, 18.574], [-19.775, -4.06, 18.607], [-22.91, -3.766, 18.657], [-12.265, -1.84, 18.569], [-15.474, -1.555, 18.588], [-18.686, -1.236, 18.579], [-19.357, -7.065, 18.587], [-21.891, -0.915, 18.579], [-8.468, 3.686, 18.578], [-13.01, -7.582, 18.636], [-11.68, 3.973, 18.633], [-16.19, -7.323, 18.651], [-14.886, 4.271, 18.669], [-5.952, -2.417, 18.612], [-9.092, -2.122, 18.56], [-15.355, -7.412, 15.711], [-18.543, -7.122, 15.711], [-7.635, 3.634, 15.711], [-8.306, -2.18, 15.711], [-10.823, 3.924, 15.711], [-11.495, -1.889, 15.711], [-14.012, 4.215, 15.711], [-14.683, -1.599, 15.711], [-5.117, -2.471, 15.711], [-17.872, -1.308, 15.711], [-21.061, -1.017, 15.711], [-12.166, -7.703, 15.711], [-13.551, 1.235, 15.711], [-16.739, 1.526, 15.711], [-7.844, -5.16, 15.711], [-20.599, -3.997, 15.711], [-11.033, -4.869, 15.711], [-23.788, -3.707, 15.711], [-14.222, -4.579, 15.711], [-0.796, 0.072, 15.711], [-17.411, -4.288, 15.711], [-3.984, 0.363, 15.711], [-7.173, 0.654, 15.711], [-10.362, 0.944, 15.711], [-16.612, -4.36, 12.83], [-19.8, -4.069, 12.83], [-22.989, -3.779, 12.83], [-9.563, 0.872, 12.83], [-26.178, -3.488, 12.83], [-12.752, 1.163, 12.83], [-3.186, 0.291, 12.83], [-15.94, 1.454, 12.83], [-6.374, 0.582, 12.83], [-19.129, 1.744, 12.83], [-10.234, -4.942, 12.83], [-13.423, -4.651, 12.83], [-14.808, 4.287, 12.829], [-5.913, -2.399, 12.829], [-9.102, -2.108, 12.829], [-21.856, -0.945, 12.829], [-12.29, -1.817, 12.829], [-12.962, -7.631, 12.829], [-15.479, -1.526, 12.829], [-16.15, -7.34, 12.829], [-18.668, -1.236, 12.829], [-19.339, -7.05, 12.829], [-8.43, 3.706, 12.829], [-11.619, 3.996, 12.829], [-17.869, -1.308, 9.919], [-21.058, -1.017, 9.919], [-12.163, -7.703, 9.919], [-10.82, 3.924, 9.919], [-15.352, -7.412, 9.919], [-14.009, 4.215, 9.919], [-18.54, -7.122, 9.919], [-5.114, -2.471, 9.919], [-7.632, 3.634, 9.919], [-8.303, -2.18, 9.919], [-11.492, -1.889, 9.919], [-14.68, -1.599, 9.919], [-3.982, 0.363, 9.918], [-7.17, 0.654, 9.918], [-10.359, 0.944, 9.918], [-11.03, -4.869, 9.918], [-13.548, 1.235, 9.918], [-14.219, -4.579, 9.918], [-16.736, 1.526, 9.918], [-17.408, -4.288, 9.918], [-7.842, -5.16, 9.918], [-20.596, -3.997, 9.918], [-23.785, -3.707, 9.918], [-0.793, 0.072, 9.918], [-19.126, 1.744, 7.06], [-10.232, -4.941, 7.06], [-13.42, -4.651, 7.06], [-26.175, -3.488, 7.06], [-16.609, -4.36, 7.06], [-3.183, 0.291, 7.06], [-19.798, -4.069, 7.06], [-6.372, 0.582, 7.06], [-22.986, -3.779, 7.06], [-9.56, 0.872, 7.06], [-12.749, 1.163, 7.06], [-15.938, 1.454, 7.06], [-19.336, -7.049, 7.06], [-8.427, 3.706, 7.06], [-11.616, 3.997, 7.06], [-12.287, -1.817, 7.06], [-14.805, 4.287, 7.06], [-15.476, -1.526, 7.06], [-5.91, -2.398, 7.06], [-18.665, -1.236, 7.06], [-9.099, -2.108, 7.06], [-21.854, -0.945, 7.06], [-12.959, -7.631, 7.06], [-16.147, -7.34, 7.06]]}}], "notes_on_the_results": {"known_limit": "For monolayer α-In₂Se₃ (octahedral In down) on Sn(100), the barriers depend on where in the sheet its HSE06 edges are lined up. If r²SCAN+rVV10's potential is read at the face that is away from the contact, in place of the innermost atoms, the electron barrier is about 0.26 eV higher, and the hole barrier as much lower, which is 17% of the sheet's gap. Which reading is the better is untested here, so that is an uncertainty, and not a correction. Both come from the same runs of our DFT code, and differ because the contact doesn't shift the potential evenly through the sheet.", "notes": ["the sheet is polar, so its ionisation energy and affinity are those of the side that faces the contact; on the free sheet's far side the vacuum level differs from that side's by −1.36 eV, in r²SCAN", "in the slab's own method the sheet's conduction edge lies at −0.58 eV from the Fermi level, so with 0.1 eV of smearing electrons enter that band and hold the Fermi level there; the electron barrier uses HSE06's edge with its spin–orbit shift, which lies at +0.13 eV from that one"]}, "run_times": ["starting structure from the learned potential PET-MAD, 2 runs (176 to 200 atoms): 52 to 61 s each on 16 vCPUs (Intel Xeon).", "r²SCAN+rVV10 relaxation in our DFT code, 3 runs (176 to 200 atoms): 4,105 to 6,176 s each on 60 vCPUs (Intel Xeon).", "r²SCAN+rVV10 single point in our DFT code, 2 runs (176 to 200 atoms): 510 to 565 s each on 60 vCPUs (Intel Xeon).", "r²SCAN+rVV10 single points on the whole and its two parts in our DFT code, 2 runs (176 to 200 atoms): 687 to 812 s each on 60 vCPUs (AMD EPYC)."]}